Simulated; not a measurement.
{"formula": "Ba4Ge3S9Cl2", "space_group": "P6_3", "property": "surface energy and band edges", "of": {"face": "(1 0 -1 0)", "termination": "S (out of BaS), with half a plane of Cl at 0.60 Å, Ba (out of BaS) at 1.24 Å and S at 1.33 Å beneath it as cut"}, "method": {"name": "r²SCAN+rVV10 on a slab, with HSE06 for the band edges that are marked so", "program": "dft", "known_error": "In our tests on ten faces, ionisation energies were on average 0.4 eV off in HSE06 and 0.8 in r²SCAN, and up to 1.1 and 1.7 too low (MgO), and seven faces' affinities 0.3 and 0.4 eV off on average, and up to 0.9 and 1.2; the surface energy is untested."}, "notes": ["The band edges are the crystal's own, and leave out the face's states in the gap.", "The cut isn't flat, but goes round some atoms.", "The cut breaks 10.2 Ba–S (3.17 to 3.54 Å) and 1.7 Ba–Cl (2.96 Å) bonds per nm², for the two new faces together.", "The slab is bare and stoichiometric. A learned potential (PET-OMat) chose its cut and starting positions, from which r²SCAN+rVV10 relaxed it, with its middle held. A reconstruction may have been missed.", "The remaining notes are on the crystal's structure and ground state.", "The gap in r²SCAN+rVV10 is typically 20 to 30% too narrow, by our tests."], "caution": "Some of these results are doubtful; see the notes after them.", "values": {"surface_energy_J_per_m2": 0.41, "ionisation_energy_eV": 6.86, "electron_affinity_eV": 3.81, "ionisation_energy_hse06_eV": 7.3, "electron_affinity_hse06_eV": 3.52, "gap_at_face_eV": 2.42, "filled_surface_states_above_valence_top_eV": 0.63, "tensile_surface_stress_averaged_over_directions_N_per_m": 0.3, "outer_atoms_move_out_from_slab_middle_A": {"S": -0.02}}, "structure": {"cell": {"a": 9.787, "c": 12.058}, "sites": [["Ba", "2b", "1/3", "2/3", 0], ["Ba", "6c", 0.076, 0.3294, 0.6836], ["Ge", "6c", 0.1154, 0.4459, 0.3524], ["S", "6c", 0.0707, 0.7535, 0.9393], ["S", "6c", 0.0863, 0.4241, 0.1738], ["S", "6c", 0.1147, 0.6635, 0.4164], ["Cl", "2a", 0, 0, 0.2196], ["Cl", "2b", "1/3", "2/3", 0.7411]], "relaxed_in": "r²SCAN+rVV10", "starting_structure": "a measured one from the Crystallography Open Database", "slab": {"atoms": 108, "thickness_A": 25.4, "surface_cell": {"a": 9.79, "b": 12.06, "gamma": 90.0}}}, "ground_state": {"method": "r²SCAN+rVV10", "program": "dft", "energy_above_hull_meV_per_atom": 0, "magnetic_order": "none"}, "notes_on_the_results": {"notes": ["Those differ slightly, which adds to the error of any difference between the runs, and can by itself fail a check."]}, "run_times": {"this_property": ["The learned potential PET-OMat, first guess at the structure, which DFT may not use (36 atoms): 10 s on 4 vCPUs (Intel Xeon).", "The learned potential PET-OMat, screening and relaxations of candidate slabs, 6 runs: from 2.0 min (at most 128 atoms, 1 face) to 7.1 min (at most 128 atoms, 9 faces) on 16 vCPUs (AMD EPYC), summing to 23 min.", "r²SCAN+rVV10 relaxation in a fixed cell, 2 runs (4 k-points, cell with vacuum): 69 s (72 atoms, 6 steps) and 98 s (108 atoms, 7 steps) on 16 vCPUs (AMD EPYC).", "r²SCAN+rVV10 single point, 17 runs: from 15 s (36 atoms, 18 k-points) to 7.7 min (108 atoms, 24 k-points, cell with vacuum) on 16 vCPUs (AMD EPYC), summing to 38 min.", "r²SCAN+rVV10 single point (36 atoms, 15 k-points): 37 s on 4 vCPUs (AMD EPYC).", "r²SCAN+rVV10 single point, 3 runs (180 atoms, 18 k-points, cell with vacuum): 9.6 to 26 min each on 32 vCPUs, summing to 52 min.", "r²SCAN+rVV10 single point with band energies, 2 runs: 10 s (36 atoms, 18 k-points, bands at 1 k-point) and 3.8 min (108 atoms, 6 k-points, bands at 12 k-points, cell with vacuum) on 16 vCPUs (AMD EPYC).", "r²SCAN+rVV10 single point with band energies (36 atoms, 2×2×2 k-mesh, bands at 1 k-point): 16 s on 4 vCPUs (AMD EPYC).", "HSE06 single point with band energies (36 atoms, 2×2×2 k-mesh, bands at 1 k-point): 32 s on 32 vCPUs (AMD EPYC).", "HSE06 single point (72 atoms, 2 k-points, cell with vacuum): 1.8 min on 16 vCPUs (AMD EPYC).", "r²SCAN+rVV10 single point, 2 runs (72 atoms, cell with vacuum): 3.1 min (9 k-points) and 6.8 min (36 k-points) on 16 vCPUs (AMD EPYC).", "Together these used 49 vCPU-hours.", "These runs were for 7 cuts of its faces together."]}}